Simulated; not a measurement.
{"series": "Ir adatoms at steps of Cu", "what_changes": "the step", "about": "These values are gathered from the members' own records, and the series may have further members that aren't given here. A pair of members is compared in the methods that have both. The methods disagree on it if two put it in opposite orders, each by more than any stated margin, and it's otherwise too close to tell if one is within that margin. Signs are counted likewise. A percentage is null where the mean size is within the margin. Agreement between methods doesn't show that they're right.", "quantities": [{"quantity": "barrier for hopping along the step's foot, in eV", "methods_and_checks": ["Plane-wave PAW in the DFT code. Sites and paths were searched on a learned potential that was corrected to each member's first method, and were converged in every semilocal one, while any hybrid's values are single points. The steps lie only four to six rows apart, and wider terraces weren't tried. That, the slab's thinness and its k-mesh can each move a small value by a large part of itself. A barrier for hopping is the highest saddle on the lowest route that was found from the adatom's lowest site to a copy of it, less that site's energy. Against 5 measured barriers along steps, r²SCAN+rVV10's median error is 35% (0.27 eV), and against 10 measured Ehrlich–Schwoebel barriers it is 0.15 eV (120% of their mean size), with 0.68 eV the worst. PBEsol's are 39% and 136%, and RPBE's 30% and 98%. Always guessing the median measured value would err by 18% and 0.05 eV (44%), so both miss our marks. It was noticed afterwards that one measured descent probably counts from a trap at the step's brink. Counted so, r²SCAN+rVV10's median error falls to 0.10 eV (85%), which still misses. Real steps have kinks, at which descent can be easier."], "members": [{"member": "a B step (with a triangular microfacet) of Cu(111)", "note": "Its own record lists a doubt, and the adatom is only metastable on the surface.", "r²SCAN+rVV10": 0.537, "PBEsol": 0.549, "RPBE": 0.485}, {"member": "a close-packed step of Cu(100)", "note": "Its own record lists a doubt, and the adatom is only metastable on the surface.", "r²SCAN+rVV10": 0.605, "PBEsol": 0.599, "RPBE": 0.542}, {"member": "an A step (with a square microfacet) of Cu(111)", "note": "Its own record lists a doubt, and the adatom is only metastable on the surface.", "r²SCAN+rVV10": 0.624, "PBEsol": 0.626, "RPBE": 0.581}], "agreement": {"margin": 0.02, "all methods": {"on_each_member's_sign": {"agree": 3, "disagree": 0}, "on_each_pair's_order": {"agree": 2, "disagree": 0, "too_close_to_tell": 1}}, "PBEsol against r²SCAN+rVV10": {"on_each_member's_sign": {"agree": 3, "disagree": 0}, "on_each_pair's_order": {"agree": 2, "disagree": 0, "too_close_to_tell": 1}, "mean_difference": 0.00267, "mean_absolute_difference_as_percent_of_the_mean_size": 1.1, "mean_absolute_difference_in_changes_between_members_as_percent_of_their_mean_size": 20.7}, "RPBE against r²SCAN+rVV10": {"on_each_member's_sign": {"agree": 3, "disagree": 0}, "on_each_pair's_order": {"agree": 2, "disagree": 0, "too_close_to_tell": 1}, "mean_difference": -0.0527, "mean_absolute_difference_as_percent_of_the_mean_size": 8.9, "mean_absolute_difference_in_changes_between_members_as_percent_of_their_mean_size": 23.0}}}, {"quantity": "Ehrlich–Schwoebel barrier, by a hop, in eV", "methods_and_checks": ["Plane-wave PAW in the DFT code. Sites and paths were searched on a learned potential that was corrected to each member's first method, and were converged in every semilocal one, while any hybrid's values are single points. The steps lie only four to six rows apart, and wider terraces weren't tried. That, the slab's thinness and its k-mesh can each move a small value by a large part of itself. An Ehrlich–Schwoebel barrier is the descent's saddle less that of the terrace's hop. Against 5 measured barriers along steps, r²SCAN+rVV10's median error is 35% (0.27 eV), and against 10 measured Ehrlich–Schwoebel barriers it is 0.15 eV (120% of their mean size), with 0.68 eV the worst. PBEsol's are 39% and 136%, and RPBE's 30% and 98%. Always guessing the median measured value would err by 18% and 0.05 eV (44%), so both miss our marks. It was noticed afterwards that one measured descent probably counts from a trap at the step's brink. Counted so, r²SCAN+rVV10's median error falls to 0.10 eV (85%), which still misses. Real steps have kinks, at which descent can be easier."], "members": [{"member": "a B step (with a triangular microfacet) of Cu(111)", "note": "Its own record lists a doubt, and the adatom is only metastable on the surface.", "r²SCAN+rVV10": 0.815, "PBEsol": 0.997, "RPBE": 0.79}, {"member": "a close-packed step of Cu(100)", "note": "Its own record lists a doubt, and the adatom is only metastable on the surface.", "r²SCAN+rVV10": 0.636, "PBEsol": 0.831, "RPBE": 0.551}, {"member": "an A step (with a square microfacet) of Cu(111)", "note": "Its own record lists a doubt, and the adatom is only metastable on the surface.", "r²SCAN+rVV10": 0.875, "PBEsol": 1.107, "RPBE": 0.836}], "agreement": {"margin": 0.02, "all methods": {"on_each_member's_sign": {"agree": 3, "disagree": 0}, "on_each_pair's_order": {"agree": 3, "disagree": 0}}, "PBEsol against r²SCAN+rVV10": {"on_each_member's_sign": {"agree": 3, "disagree": 0}, "on_each_pair's_order": {"agree": 3, "disagree": 0}, "mean_difference": 0.203, "mean_absolute_difference_as_percent_of_the_mean_size": 26.2, "mean_absolute_difference_in_changes_between_members_as_percent_of_their_mean_size": 20.9}, "RPBE against r²SCAN+rVV10": {"on_each_member's_sign": {"agree": 3, "disagree": 0}, "on_each_pair's_order": {"agree": 3, "disagree": 0}, "mean_difference": -0.0497, "mean_absolute_difference_as_percent_of_the_mean_size": 6.4, "mean_absolute_difference_in_changes_between_members_as_percent_of_their_mean_size": 25.1}}}, {"quantity": "Ehrlich–Schwoebel barrier, by exchange, in eV", "methods_and_checks": ["Plane-wave PAW in the DFT code. Sites and paths were searched on a learned potential that was corrected to each member's first method, and were converged in every semilocal one, while any hybrid's values are single points. The steps lie only four to six rows apart, and wider terraces weren't tried. That, the slab's thinness and its k-mesh can each move a small value by a large part of itself. An Ehrlich–Schwoebel barrier is the descent's saddle less that of the terrace's hop. Against 5 measured barriers along steps, r²SCAN+rVV10's median error is 35% (0.27 eV), and against 10 measured Ehrlich–Schwoebel barriers it is 0.15 eV (120% of their mean size), with 0.68 eV the worst. PBEsol's are 39% and 136%, and RPBE's 30% and 98%. Always guessing the median measured value would err by 18% and 0.05 eV (44%), so both miss our marks. It was noticed afterwards that one measured descent probably counts from a trap at the step's brink. Counted so, r²SCAN+rVV10's median error falls to 0.10 eV (85%), which still misses. Real steps have kinks, at which descent can be easier."], "members": [{"member": "a B step (with a triangular microfacet) of Cu(111)", "note": "Its own record lists a doubt, and the adatom is only metastable on the surface.", "r²SCAN+rVV10": -0.041, "PBEsol": -0.055, "RPBE": -0.049}, {"member": "a close-packed step of Cu(100)", "note": "Its own record lists a doubt, and the adatom is only metastable on the surface.", "r²SCAN+rVV10": -0.685, "PBEsol": -0.751, "RPBE": -0.681}, {"member": "an A step (with a square microfacet) of Cu(111)", "note": "Its own record lists a doubt, and the adatom is only metastable on the surface.", "r²SCAN+rVV10": -0.319, "PBEsol": -0.33, "RPBE": -0.305}], "agreement": {"margin": 0.02, "all methods": {"on_each_member's_sign": {"agree": 3, "disagree": 0}, "on_each_pair's_order": {"agree": 3, "disagree": 0}}, "PBEsol against r²SCAN+rVV10": {"on_each_member's_sign": {"agree": 3, "disagree": 0}, "on_each_pair's_order": {"agree": 3, "disagree": 0}, "mean_difference": -0.0303, "mean_absolute_difference_as_percent_of_the_mean_size": 8.7, "mean_absolute_difference_in_changes_between_members_as_percent_of_their_mean_size": 8.5}, "RPBE against r²SCAN+rVV10": {"on_each_member's_sign": {"agree": 3, "disagree": 0}, "on_each_pair's_order": {"agree": 3, "disagree": 0}, "mean_difference": 0.00333, "mean_absolute_difference_as_percent_of_the_mean_size": 2.5, "mean_absolute_difference_in_changes_between_members_as_percent_of_their_mean_size": 3.4}}}, {"quantity": "energy at the step's foot, from the terrace, in eV", "methods_and_checks": ["Plane-wave PAW in the DFT code. Sites and paths were searched on a learned potential that was corrected to each member's first method, and were converged in every semilocal one, while any hybrid's values are single points. The steps lie only four to six rows apart, and wider terraces weren't tried. That, the slab's thinness and its k-mesh can each move a small value by a large part of itself. It is negative where the step's foot binds the adatom more strongly than the terrace does. It wasn't checked against measurements."], "members": [{"member": "a B step (with a triangular microfacet) of Cu(111)", "note": "Its own record lists a doubt, and the adatom is only metastable on the surface.", "r²SCAN+rVV10": -1.274, "PBEsol": -1.275, "RPBE": -1.015}, {"member": "a close-packed step of Cu(100)", "note": "Its own record lists a doubt, and the adatom is only metastable on the surface.", "r²SCAN+rVV10": -0.68, "PBEsol": -0.665, "RPBE": -0.482}, {"member": "an A step (with a square microfacet) of Cu(111)", "note": "Its own record lists a doubt, and the adatom is only metastable on the surface."}]}, {"quantity": "adsorption energy at the step's foot, in eV", "methods_and_checks": ["Plane-wave PAW in the DFT code. Sites and paths were searched on a learned potential that was corrected to each member's first method, and were converged in every semilocal one, while any hybrid's values are single points. The steps lie only four to six rows apart, and wider terraces weren't tried. That, the slab's thinness and its k-mesh can each move a small value by a large part of itself. An adsorption energy is from the clean slab and the free atom, and is negative where the atom binds. Against 26 measured adsorption energies of metal atoms, nearly all on metals, r²SCAN+rVV10's median error is 26% (0.53 eV; always guessing the measured median gives 15%), and it binds too strongly in 21. That misses our mark of 10%."], "members": [{"member": "a B step (with a triangular microfacet) of Cu(111)", "note": "Its own record lists a doubt, and the adatom is only metastable on the surface.", "r²SCAN+rVV10": -5.578, "PBEsol": -6.301, "RPBE": -4.716}, {"member": "a close-packed step of Cu(100)", "note": "Its own record lists a doubt, and the adatom is only metastable on the surface.", "r²SCAN+rVV10": -5.709, "PBEsol": -6.417, "RPBE": -4.814}, {"member": "an A step (with a square microfacet) of Cu(111)", "note": "Its own record lists a doubt, and the adatom is only metastable on the surface.", "r²SCAN+rVV10": -5.714, "PBEsol": -6.421, "RPBE": -4.841}], "agreement": {"margin": 0.02, "all methods": {"on_each_member's_sign": {"agree": 3, "disagree": 0}, "on_each_pair's_order": {"agree": 2, "disagree": 0, "too_close_to_tell": 1}}, "PBEsol against r²SCAN+rVV10": {"on_each_member's_sign": {"agree": 3, "disagree": 0}, "on_each_pair's_order": {"agree": 2, "disagree": 0, "too_close_to_tell": 1}, "mean_difference": -0.713, "mean_absolute_difference_as_percent_of_the_mean_size": 12.6, "mean_absolute_difference_in_changes_between_members_as_percent_of_their_mean_size": 11.8}, "RPBE against r²SCAN+rVV10": {"on_each_member's_sign": {"agree": 3, "disagree": 0}, "on_each_pair's_order": {"agree": 2, "disagree": 0, "too_close_to_tell": 1}, "mean_difference": 0.877, "mean_absolute_difference_as_percent_of_the_mean_size": 15.5, "mean_absolute_difference_in_changes_between_members_as_percent_of_their_mean_size": 24.3}}}]}